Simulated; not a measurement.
{"formula": "NaBa4U3O12", "space_group": "Im-3m", "property": "magnetic ground state among collinear orders", "method": {"name": "r²SCAN+U (U = 1 eV on uranium)", "program": "dft", "known_error": "On oxides and halides of Ce and uranium we have tested it on only two measured magnets, which are too few to give its error."}, "notes": ["The moments are spins alone, and a site's is that within a sphere whose radius is about 0.4 of its atom's shortest bond.", "A label such as O2 counts that element's sites, in the structure's order.", "The values with spin–orbit coupling rest on a further run, with no atom moved and the spins started along c. All the others leave it out. A small change in an actinide's spin doesn't show that the coupling matters little.", "The moments on uranium are the spins alone, without the orbital moment, which opposes the spin and is usually as large or larger. The real moments on uranium, and their order, may be quite different, or they may vanish.", "In our tests on UO₂, CeO₂ and CeF₃, the gap in r²SCAN+U was about 1 to 3 eV too narrow (against the measured gaps in Chen and Kaltsoyannis, J. Phys. Chem. C 126, 11426, 2022; Lukens et al., Chemical Science, 2023; and Itoh et al., Journal of Luminescence, 2009).", "With spin–orbit coupling a gap in r²SCAN+U is usually too narrow, so it needn't be nearer the real one than the gap without."], "caution": "Some of these results are doubtful; see the notes after them.", "values": {"magnetic_order": "antiferromagnetic", "kind_of_order_is_decided_in_this_method": true, "net_moment_μB_per_formula_unit": 0.0, "site_moments_μB": {"U": [0.84, -0.84], "O2": [0.04, -0.04]}, "with_spin_orbit": {"sizes_of_spin_moments_μB": {"U": 0.79}}, "without_it_on_the_same_k_points": {"sizes_of_spin_moments_μB": {"U": 0.84}}, "list_of_orders": [{"order": "the ground state's order (spins opposed in all of the U–U pairs at 4.39 Å)", "energy_meV_per_magnetic_atom": -5.5}, {"order": "spins opposed in 2/3 of the U–U pairs at 4.39 Å", "energy_meV_per_magnetic_atom": -3.6}, {"order": "spins opposed in 1/3 of the U–U pairs at 4.39 Å", "energy_meV_per_magnetic_atom": -2.1}, {"order": "parallel spins", "energy_meV_per_magnetic_atom": 0}]}, "structure": {"cell": {"a": 8.776}, "sites": [["Na", "2a", 0, 0, 0], ["Ba", "8c", 0.25, 0.25, 0.25], ["U", "6b", 0, 0.5, 0.5], ["O", "12d", 0.25, 0, 0.5], ["O", "12e", 0.2697, 0, 0]], "relaxed_in": "r²SCAN+U (U = 1 eV on uranium)", "starting_structure": "a calculated one from the Alexandria database"}, "ground_state": {"method": "r²SCAN+U", "program": "dft", "energy_above_hull_meV_per_atom": 0}, "notes_on_the_results": {"notes": ["By their coarse meshes of k-points, the list's energies can be several meV off.", "Spins are opposed in all of the U–U pairs at 4.39 Å and in none at 6.21 Å. The spins form alternating (111) layers, 2.5 Å apart. The pairs that O bridges at over 140° are U–O–U at 4.39 Å (180°), all opposed.", "This is the lowest state found from five collinear starts. The list's distances and energies, per U, are from rougher runs with fewer k-points, on the structure relaxed from parallel spins. With the full k-points, and relaxed only where that promised a gain, this state lies 5.5 meV per U below parallel spins. Relaxing this order promised next to no gain, so its structure is the one to which the parallel start relaxed. The list leaves out the state without moments, which lies at +831.", "The electrons with a U may settle in several states, and this is the lowest that a search found in this cell.", "The ground state's band edges weren't searched for again with spin–orbit coupling, so its gap with that may be too wide."]}}